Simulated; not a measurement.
{"formula": "Cs2CuNbSe4", "space_group": "Fddd", "property": "electric field gradients and quadrupole couplings", "method": {"name": "r²SCAN+rVV10", "program": "dft", "known_error": "In our tests on 74 crystals, 83 quadrupole couplings of various elements lay typically 10% from the measured ones, and within 25% four times in five, though small ones can be far off."}, "notes": ["The gradients are for atoms at rest. Vzz is the tensor's principal value of largest size. A coupling is the size of eQVzz/h, for the isotope's tabulated quadrupole moment Q (Stone, IAEA, INDC(NDS)-0833, 2021).", "The remaining notes are on the crystal's structure and ground state.", "r²SCAN+rVV10 puts Cu's and Ag's filled d levels too high, so such a compound's gap is typically 0.6 to 1.1 eV too narrow, and can close."], "values": {"sites": {"Cs": {"Vzz_1e21_V_per_m2": -2.01, "asymmetry": 0.56, "isotope": "133Cs", "quadrupole_coupling_size_MHz": 0.166, "highest_NQR_line_MHz": 0.034}, "Cu": {"Vzz_1e21_V_per_m2": -1.2, "asymmetry": 0.42, "Vzz_axis": "along a", "isotope": "63Cu", "quadrupole_coupling_size_MHz": 6.37, "highest_NQR_line_MHz": 3.27}, "Nb": {"Vzz_1e21_V_per_m2": -3.75, "asymmetry": 0.37, "isotope": "93Nb", "quadrupole_coupling_size_MHz": 29.0, "highest_NQR_line_MHz": 4.78}, "Se": {"Vzz_1e21_V_per_m2": 8.25, "asymmetry": 0.42}}}, "structure": {"origin_choice": 2, "cell": {"a": 5.773, "b": 14.454, "c": 25.259}, "sites": [["Cs", "16g", 0.125, 0.125, 0.4461], ["Cu", "8a", 0.125, 0.125, 0.125], ["Nb", "8b", 0.125, 0.125, 0.625], ["Se", "32h", 0.1219, 0.2796, 0.9295]], "relaxed_in": "r²SCAN+rVV10", "starting_structure": "a measured one from the Crystallography Open Database"}, "ground_state": {"method": "r²SCAN+rVV10", "program": "dft", "energy_above_hull_meV_per_atom": 0, "magnetic_order": "none"}, "notes_on_the_results": {"notes": ["By Löwdin's projections, Cu's d orbitals hold 9.73 electrons, and dxy + dx²−y² − (dxz + dyz)/2 − dz² is +0.03, with z along the axis of Vzz. These counts move charge from anions to cations, so they compare only between sites with like neighbours, and to about 0.03 electron. A positive imbalance makes Vzz more positive, but uneven p orbitals, which aren't counted, often outweigh it."]}, "run_times": {"this_property": ["r²SCAN+rVV10 single point with electric field gradients (16 atoms, 80 k-points): 17 s on 16 vCPUs (AMD EPYC).", "r²SCAN+rVV10 single point (16 atoms, 80 k-points): 22 s on 16 vCPUs (AMD EPYC).", "Together these used 10 vCPU-minutes."]}}